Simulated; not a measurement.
{"formula": "P3N5", "space_group": "C2/c", "property": "doping limits", "method": {"name": "r²SCAN supercells of the charged native defects, at one k-point, corrected for their size, and set against HSE06's band edges", "program": "VASP 6.6.1, with our DFT code for the band edges and the permittivity, and pydefect 0.10.1 for the correction", "known_error": "Where two crystals' limits differed by 0.75 eV or more, the one with the lower value had reached the higher measured carrier density in 26 of 26 p-type pairs, mostly against three oxides, and 36 of 47 n-type ones, and in wide gaps the limits can be too hopeful by 0.7 eV or more."}, "notes": ["A limit is the Fermi level at which the first of these native defects costs nothing, and says nothing of whether a dopant dissolves or is shallow.", "The remaining notes are on the crystal's structure and ground state.", "A measured crystal that otherwise matches it is reported with a distortion to a lower symmetry, which the calculated one lacks.", "The gap in r²SCAN is typically 20 to 30% too narrow, by our tests."], "structure": {"cell": {"a": 8.132, "b": 5.862, "c": 9.183, "beta": 115.73}, "sites": [["P", "4e", 0, 0.4825, 0.25], ["P", "8f", 0.134, 0.2041, 0.0551], ["N", "4a", 0, 0, 0], ["N", "8f", 0.1315, 0.3612, 0.1914], ["N", "8f", 0.1448, 0.3554, 0.9001]], "relaxed_in": "r²SCAN", "starting_structure": "a measured one from the Crystallography Open Database"}, "values": {"host_band_gap_eV": 5.06, "p_type_limit_above_valence_band_eV": 0.1, "n_type_limit_below_conduction_band_eV": 0.95, "growth_for_these_limits": "the one that needs the least gas"}, "ground_state": {"method": "r²SCAN", "program": "our DFT code", "energy_above_hull_meV_per_atom": 0, "magnetic_order": "none"}, "notes_on_the_results": {"notes": ["The limits are from vacancies of P and N; interstitial P and N. Of the sites of N, only three were calculated. Net charges are in brackets, with any spin. With its electrons paired, each is taken at its usual charges, or, if it has none, at growing charges of both signs, up to one that is too great for it, and beyond 4 only as far as its ions' full charges lead. Unpaired electrons are tried where one of those states has a level for them. A listed state needn't be the defect's stable one anywhere in the gap, and at a high charge may include carriers that the host traps beside it. The supercell has 80 atoms, and its images lie 9.7 Å apart. There, at one mean-value k-point, away from Γ, VASP relaxed 53 defect structures with PBEsol, and then, with r²SCAN, each defect's best at each charge that it held. A relaxation stops, often at its first step in the second functional, once it is predicted to gain under 4 meV more in the first or 8 meV in the second, and that gain is counted. One that runs out of steps may have up to 50 meV left. The size correction (after Kumagai and Oba) uses a static permittivity of 7.7 to 8.7 by axis.", "Aligned by the mean electrostatic potential, HSE06's valence-band top lies 0.64 eV below r²SCAN's, and its conduction-band bottom 0.27 eV above r²SCAN's, whose gap is 4.14 eV with the supercell's settings. The chemical potentials are bounded by the crystal's competing phases, calculated in our DFT code with r²SCAN at 0 K, and by N₂ at 1000 K and 1 bar, with free energies from CODATA and the NIST-JANAF tables. Any lower form of its own formula is ignored.", "p-type limit: 0.10 eV, counted from the valence-band top into the gap. With the Fermi level there, interstitial P (3+) costs nothing. This is with chemical potentials, counted from the elements at 0 K, of 0.00 eV for P and −0.67 eV for N, in equilibrium with elemental P. By these energies the crystal can't form from N₂ at 1000 K and 1 bar (−1.03 eV for N), so the growth that needs the least of that gas is taken, whether or not it is the best. For p-type doping it is usually the worst.", "In that growth, with the Fermi level at the valence-band top, the formation energies, in the order in which the donors would pin it, are −0.30 eV for interstitial P (3+), 0.54 eV for interstitial P (2+, spin 1/2), 0.41 eV for the N vacancy (+), 4.10 eV for interstitial N (3+), 4.08 eV for interstitial N (2+, spin 1/2) and 2.50 eV for interstitial N (+). Where a defect costs more at a greater charge, by these energies it never takes that charge with the Fermi level in the gap. Interstitial P (3+) has 3 N at 1.75 to 1.88 Å.", "n-type limit: 0.95 eV, counted from the conduction-band bottom into the gap. With the Fermi level there, the N vacancy (−) costs nothing. This is in the same growth.", "In that growth, with the Fermi level at the conduction-band bottom, the formation energies, in the order in which the acceptors would pin it, are −0.95 eV for the N vacancy (−), −2.69 eV for interstitial N (3−), −3.35 eV for the N vacancy (4−, spin 1/2), −3.73 eV for the P vacancy (5−), −1.47 eV for the N vacancy (2−, spin 1/2), −2.07 eV for the N vacancy (3−), −2.03 eV for the P vacancy (4−, spin 1/2), −0.34 eV for interstitial N (2−, spin 1/2) and 1.95 eV for interstitial N (−). Around the N vacancy (−), its 2 nearest P (at first 1.55 Å away) move about 0.05 Å outwards.", "HSE06 often falls short in a gap this wide. DD-RSH-CAM, a hybrid whose exact exchange follows the crystal's screening in r²SCAN, puts the band edges 6.4 eV apart, by our DFT code and without spin–orbit coupling. With its edges in place of HSE06's, the same defects would give a p-type limit of 0.89 eV and an n-type limit of 1.53 eV. In our tests on four oxides and nitrides, published n-type limits lay within about 0.2 eV of DD-RSH-CAM's, and three p-type ones between the two hybrids'.", "The N vacancy (3+), the N vacancy (2+), interstitial P (5+) and interstitial P (4+) are left out, since each doesn't hold that charge here, and takes electrons from the valence band or from distant atoms. Whether a defect holds a charge was tested only in PBEsol or r²SCAN, so a state that is left out might be held with the Fermi level between r²SCAN's band edge and HSE06's. The p-type limit lies beyond r²SCAN's own band edge, so such a state could pin the Fermi level sooner.", "The remaining notes are on the crystal's structure and ground state.", "The crystal's relaxation began in space group Cc with 16 atoms in the primitive cell, and ended within 0.03 Å of the higher symmetry of space group C2/c."]}, "run_times": {"this_property": ["Our DFT code, r²SCAN single point (16 atoms, 50 k-points): 17 s on 4 vCPUs (Intel Xeon).", "Our DFT code, r²SCAN single point (16 atoms, 192 k-points): 9 s on 16 vCPUs (AMD EPYC).", "Our DFT code, HSE06 single point with band energies (16 atoms, 30 k-points, bands at 2 k-points): 54 s on 16 vCPUs (AMD EPYC).", "Our DFT code, r²SCAN single point with band energies (16 atoms, 120 k-points, bands at 4 k-points): 15 s on 4 vCPUs (AMD EPYC).", "Our DFT code, r²SCAN DFPT Γ-point phonons, permittivity and Born charges with their ground state (16 atoms, 50 k-points, further k-points of its own for the field's response): 37 s on 16 vCPUs (AMD EPYC).", "pydefect, finite-size charge corrections, 68 runs: 2 to 4 s each on 4 vCPUs, summing to 3.2 min.", "Our DFT code, r²SCAN DFPT permittivity and Born charges with their ground state (16 atoms, 50 k-points, further k-points of its own for the field's response): 10 s on 16 vCPUs (AMD EPYC).", "Our DFT code, RPA@r²SCAN dielectric matrix at one q-point with its ground state (16 atoms, 3 k-points, 823 empty bands, 150 eV screening cutoff): 19 s on 16 vCPUs (AMD EPYC).", "Our DFT code, DD-RSH-CAM single point (16 atoms, 30 k-points): 33 s on 16 vCPUs (AMD EPYC).", "Our DFT code, DD-RSH-CAM's screened stand-in single point with band energies (16 atoms, 30 k-points, bands at 2 k-points): 59 s on 16 vCPUs (AMD EPYC).", "Its runs, timed or not, include those on the perfect crystal, and any on an element, but not those behind its hull of competing phases."]}}